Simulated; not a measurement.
{"formula": "CuAsSe", "space_group": "P-3m1", "property": "band gap", "method": {"name": "HSE06, without phonons or spin–orbit coupling", "program": "dft", "known_error": "In our tests HSE06 closed several narrow gaps, of up to 0.3 eV, and an optical one of 0.75 eV. A zero can also be false where the real crystal has a lower symmetry."}, "notes": ["The calculation keeps the crystal's symmetry, so it could miss a gap that needs orbitals or charges to order, or atoms to pair."], "caution": "The crystal's structure or ground state is in some doubt; see the notes after the results.", "structure": {"cell": {"a": 3.918, "c": 9.691}, "sites": [["Cu", "2d", "1/3", "2/3", 0.1957], ["As", "2d", "1/3", "2/3", 0.4381], ["Se", "2c", 0, 0, 0.1278]], "relaxed_in": "r²SCAN", "starting_structure": "a calculated one from the Alexandria database"}, "values": {"band_gap_eV": 0.0}, "ground_state": {"method": "r²SCAN", "program": "dft", "energy_above_hull_meV_per_atom": 65, "band_gap_eV": 0.0, "magnetic_order": "none"}, "notes_on_the_results": {"notes": ["The remaining notes are on the crystal's structure and ground state.", "The crystal lies 65 meV per atom above another structure of this formula, one from the Materials Project in space group Pnma.", "Another structure of this formula, a measured one (COD 1528199) in space group Pbcn, lies 61 meV per atom below the crystal."]}, "run_times": {"this_property": ["HSE06 single point with band energies (6 atoms, 144 k-points, bands at 5 k-points): 24 s on 16 vCPUs (AMD EPYC).", "HSE06 single point (6 atoms, 144 k-points): 15 s on 16 vCPUs (AMD EPYC).", "Together these used 10 vCPU-minutes."]}}